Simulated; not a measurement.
{"formula": "Cu3TiO4", "space_group": "C2/m", "property": "infrared spectrum", "method": {"name": "r²SCAN+U (U = 1.4 eV on Ti), from the harmonic vibrations at Γ and the Born charges, with those charges from Berry phases, and with the electronic permittivity in HSE06", "program": "dft", "known_error": "In our tests of r²SCAN on 200 measured infrared and Raman lines of 41 crystals, half of the frequencies were within 1.6% and nine in ten within 7%, soft ones worst, but no intensity was compared with a measurement; none of those tests was on a magnet."}, "notes": ["In our tests HSE06's electronic permittivity was 5% below the measured one in MnO, and 7 to 25% below PBEsol+U's in four oxides.", "By symmetry, the optical modes are 6Ag + 3Bg, seen in Raman spectra alone; and 4Au + 8Bu, seen in infrared spectra alone.", "Only a few kinds of bond are examined in naming a mode's motion, so it may also stretch others.", "The magnetic order has less symmetry than the atoms, and the modes are averaged over its domains, so any splitting that it causes is left out.", "The lines are at their harmonic, transverse frequencies. Stability away from Γ wasn't calculated. Intensities are areas, averaged over directions and for a mole of the formula as it's written. A relative one has the largest as 100, and is null where symmetry forbids the line. Brackets give the direction of the field that is absorbed. Only the main shares of the kinetic energy are given.", "The remaining notes are on the crystal's structure and ground state.", "r²SCAN binds monovalent Cu in oxides too weakly against divalent Cu and the metal, by about 0.1 eV for each Cu atom in our test against measurement. So it makes Cu₂O unstable against CuO and Cu, though the real one is stable.", "r²SCAN+U can choose the wrong magnetic order, or give one to a crystal that really has none."], "caution": "Some of these results are doubtful; see the notes after them.", "values": {"infrared_active_lines": 12, "strongest_line_cm-1": 249, "its_intensity_km_per_mol": 2667, "total_intensity_km_per_mol": 7176, "highest_polar_longitudinal_frequency_cm-1": 734, "lines": [{"frequency_cm-1": 108, "symmetry": "Au (∥ b)", "relative_intensity": 26, "raman_active": false, "kinetic_energy": "Ti 78%, Cu 19%"}, {"frequency_cm-1": 109, "symmetry": "Ag", "relative_intensity": null, "raman_active": true, "kinetic_energy": "Cu 99%"}, {"frequency_cm-1": 109, "symmetry": "Bu (⊥ b)", "relative_intensity": 0, "raman_active": false, "kinetic_energy": "Cu 87%"}, {"frequency_cm-1": 111, "symmetry": "Bg", "relative_intensity": null, "raman_active": true, "kinetic_energy": "Cu 99%"}, {"frequency_cm-1": 133, "symmetry": "Au (∥ b)", "relative_intensity": 0, "raman_active": false, "kinetic_energy": "Cu 87%"}, {"frequency_cm-1": 150, "symmetry": "Bu (⊥ b)", "relative_intensity": 1, "raman_active": false, "kinetic_energy": "Cu 71%, Ti 24%"}, {"frequency_cm-1": 176, "symmetry": "Ag", "relative_intensity": null, "raman_active": true, "kinetic_energy": "Cu 63%, O 37%"}, {"frequency_cm-1": 210, "symmetry": "Bu (⊥ b)", "relative_intensity": 7, "raman_active": false, "kinetic_energy": "O 53%, Cu 25%, Ti 22%"}, {"frequency_cm-1": 249, "symmetry": "Au (∥ b)", "relative_intensity": 100, "raman_active": false, "kinetic_energy": "O 87%"}, {"frequency_cm-1": 313, "symmetry": "Bu (⊥ b)", "relative_intensity": 33, "raman_active": false, "kinetic_energy": "Ti 57%, Cu 29%"}, {"frequency_cm-1": 341, "symmetry": "Ag", "relative_intensity": null, "raman_active": true, "kinetic_energy": "O 81%, Cu 19%"}, {"frequency_cm-1": 354, "symmetry": "Bg", "relative_intensity": null, "raman_active": true, "kinetic_energy": "O 100%", "motion": "stretches Cu–O"}, {"frequency_cm-1": 408, "symmetry": "Bu (⊥ b)", "relative_intensity": 24, "raman_active": false, "kinetic_energy": "O 37%, Ti 36%, Cu 27%"}, {"frequency_cm-1": 422, "symmetry": "Bg", "relative_intensity": null, "raman_active": true, "kinetic_energy": "O 100%"}, {"frequency_cm-1": 454, "symmetry": "Au (∥ b)", "relative_intensity": 13, "raman_active": false, "kinetic_energy": "O 78%, Cu 22%", "motion": "stretches Cu–O"}, {"frequency_cm-1": 461, "symmetry": "Bu (⊥ b)", "relative_intensity": 15, "raman_active": false, "kinetic_energy": "O 77%", "motion": "stretches Cu–O"}, {"frequency_cm-1": 540, "symmetry": "Ag", "relative_intensity": null, "raman_active": true, "kinetic_energy": "O 96%"}, {"frequency_cm-1": 589, "symmetry": "Bu (⊥ b)", "relative_intensity": 2, "raman_active": false, "kinetic_energy": "O 92%", "motion": "stretches Cu–O"}, {"frequency_cm-1": 612, "symmetry": "Ag", "relative_intensity": null, "raman_active": true, "kinetic_energy": "O 89%", "motion": "stretches Cu–O"}, {"frequency_cm-1": 629, "symmetry": "Bu (⊥ b)", "relative_intensity": 46, "raman_active": false, "kinetic_energy": "O 76%, Cu 15%", "motion": "stretches Cu–O"}, {"frequency_cm-1": 731, "symmetry": "Ag", "relative_intensity": null, "raman_active": true, "kinetic_energy": "O 96%", "motion": "stretches Cu–O"}]}, "structure": {"cell": {"a": 11.684, "b": 2.943, "c": 5.774, "beta": 106.95}, "sites": [["Cu", "2a", 0, 0, 0], ["Cu", "4i", 0.2657, 0, 0.7066], ["Ti", "2d", 0, 0.5, 0.5], ["O", "4i", 0.1042, 0, 0.6555], ["O", "4i", 0.4291, 0, 0.7792]], "relaxed_in": "r²SCAN+U (U = 1.4 eV on Ti)", "starting_structure": "a calculated one from the Alexandria database"}, "ground_state": {"method": "r²SCAN+U", "program": "dft", "energy_above_hull_meV_per_atom": 36, "magnetic_order": "ferromagnetic", "kind_of_order_is_decided_in_this_method": false}, "notes_on_the_results": {"notes": ["Those differ slightly, which adds to the error of any difference between the runs, and can by itself fail a check.", "The Born charges, as means over directions and each element's atoms, are 1.16 for Cu, 5.88 for Ti and −2.34 for O. A line's dipole needn't follow from the mean Born charges, since their principal values run from 0.45 to 2.89 for Cu, from 3.95 to 7.74 for Ti and from −3.90 to −1.31 for O.", "The remaining notes are on the crystal's structure and ground state.", "The crystal's relaxation began in space group Cm with 8 atoms in the primitive cell, and ended within 0.03 Å of the higher symmetry of space group C2/m.", "The magnetic order is undecided, since the lowest states are too close to rank with confidence.", "The gap depends on the order: in r²SCAN+U and on the same k-points, another state, with opposed spins and no net moment, has a gap that is 0.17 eV wider.", "The crystal has moments on Cu, which has no U, and in our tests on such compounds the gap in r²SCAN+U was typically a third of HSE06's."]}, "run_times": {"this_property": ["r²SCAN+U finite-difference Γ-point phonons with their ground state (8 atoms, 468 k-points, spin-polarised): 16 min on 16 vCPUs (AMD EPYC).", "r²SCAN+U single point with Berry-phase polarisation (8 atoms, 546 k-points, spin-polarised): 2.1 min on 16 vCPUs (Intel Xeon).", "r²SCAN+U single point with Berry-phase polarisation, 24 runs (8 atoms, 546 k-points, spin-polarised): 14 to 62 s each on 16 vCPUs, summing to 14 min.", "HSE06 single point (8 atoms, 96 k-points, spin-polarised): 45 s on 16 vCPUs (Intel Xeon).", "HSE06 DFPT permittivity and Born charges with their ground state (8 atoms, 96 k-points, 128-point k-mesh for the field's response in a reduced basis, 432-point k-mesh for the sum of the electric susceptibility, 16-point k-mesh for the exact exchange in that response, spin-polarised): 44 min on 16 vCPUs (Intel Xeon).", "Together these used 20 vCPU-hours."]}}